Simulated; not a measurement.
{"formula": "ZnGaPS", "space_group": "R3m", "property": "shifts of the vibrations at Γ with pressure", "method": {"name": "harmonic modes at Γ, from force constants by perturbation theory in r²SCAN, in cells with 2% less and more volume, with the shape and atoms relaxed", "program": "The DFT code, with our own scripts for the modes and their slopes", "known_error": "In our tests on 14 insulators without moments, half of 62 measured slopes, all under 10 cm⁻¹ per GPa, were met within 0.4, and nine in ten within 1.1."}, "notes": ["A Grüneisen parameter is −d ln ν/d ln V, and a slope is that times the frequency over the bulk modulus, both at zero pressure and 0 K.", "In our tests, two codes' Grüneisen parameters differed by up to 0.15 for lines above 170 cm⁻¹, and mostly by up to 0.4 for those from 90 to 150, and none under 90 was compared. For a line near 90 cm⁻¹ that pressure softens fast, they were −5.9 and −4.4.", "Polar modes are taken at their transverse frequencies.", "The remaining notes are on the crystal's structure and ground state.", "The gap in r²SCAN is typically 20 to 30% too narrow, by our tests."], "structure": {"cell": {"a": 3.834, "c": 18.836}, "sites": [["Zn", "3a", 0, 0, 0], ["Ga", "3a", 0, 0, 0.4972], ["P", "3a", 0, 0, 0.1242], ["S", "3a", 0, 0, 0.6218]], "relaxed_in": "r²SCAN", "starting_structure": "a calculated one from the Materials Project"}, "values": {"highest_mode_slope_cm-1_per_GPa": 5.8, "highest_mode_gruneisen_parameter": 1.26, "least_gruneisen_parameter_of_modes_from_50_cm-1": -0.9, "modes": [{"frequency_cm-1": 78, "symmetry": "E", "allowed_in": "Raman and infrared", "gruneisen_parameter": -0.9, "slope_cm-1_per_GPa": -0.8, "kinetic_energy_and_motion": "Zn 41%, Ga 36%"}, {"frequency_cm-1": 213, "symmetry": "A1", "allowed_in": "Raman and infrared", "gruneisen_parameter": 0.89, "slope_cm-1_per_GPa": 2.3, "kinetic_energy_and_motion": "Zn 57%, Ga 39%"}, {"frequency_cm-1": 258, "symmetry": "E", "allowed_in": "Raman and infrared", "gruneisen_parameter": 1.93, "slope_cm-1_per_GPa": 6.1, "kinetic_energy_and_motion": "S 73%, Zn 26%"}, {"frequency_cm-1": 308, "symmetry": "A1", "allowed_in": "Raman and infrared", "gruneisen_parameter": 1.56, "slope_cm-1_per_GPa": 5.9, "kinetic_energy_and_motion": "S 62%, Ga 25%"}, {"frequency_cm-1": 361, "symmetry": "A1", "allowed_in": "Raman and infrared", "gruneisen_parameter": 1.18, "slope_cm-1_per_GPa": 5.2, "kinetic_energy_and_motion": "P 76%, S 18%; stretches Zn–P"}, {"frequency_cm-1": 375, "symmetry": "E", "allowed_in": "Raman and infrared", "gruneisen_parameter": 1.26, "slope_cm-1_per_GPa": 5.8, "kinetic_energy_and_motion": "P 71%, Ga 29%; stretches Ga–P"}], "bulk_modulus_GPa": 82, "percent_change_of_axes_for_1_percent_of_volume": {"a": 0.34, "c": 0.33}}, "ground_state": {"method": "r²SCAN", "program": "dft", "energy_above_hull_meV_per_atom": 25, "magnetic_order": "none"}, "notes_on_the_results": {"notes": ["A separate calculation of its harmonic spectrum, by frozen waves, found no imaginary mode at its own wavevectors."]}, "run_times": {"this_property": ["r²SCAN relaxation in a fixed cell, 5 runs (4 atoms, 500 k-points): from 5 s (2 steps) to 9 s (4 steps) on 4 vCPUs (AMD EPYC), summing to 33 s.", "r²SCAN DFPT Γ-point phonons with their ground state, 3 runs (4 atoms, 196 k-points): 24 to 26 s each on 4 vCPUs (AMD EPYC), summing to 75 s.", "Together these used 7.2 vCPU-minutes."]}}